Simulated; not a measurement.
{"material": "amorphous SiO₂/largely crystalline HfO₂ with an oxide layer of 50% P and 50% Tc", "family": "dipole layers between amorphous silica and largely crystalline hafnia", "design": {"dopant": "P", "codopant": "Tc", "share": 50}, "added_cations_1e14_per_cm2": {"P": 3.63, "Tc": 3.63}, "method": "Learned potentials made this structure. NEP89 quenched the two films, and PET-MAD relaxed them, and then, with every mass set to 25 u, melted the middle of the stack at 5000 K, held it at 3200 K for 4.5 ps, cooled it to 1400 K in 9 ps and then to 100 K, and relaxed it. r²SCAN at 500 eV (PAW, Γ point, dipole correction) then relaxed it for up to 12 steps, towards 0.12 eV/Å. Atoms tagged 0 stayed where the potentials put them, and those tagged 2 moved as one body. The undoped stacks' and crystalline oxides' values were calculated beforehand in the DFT code, with the same PAW files. A threshold shift is the vacuum step of a blank, which is the same stack with a layer of HfO₂, less this stack's. In trials with P alone, no chain of bonds joined the silica to the hafnia in 3 of 16 cells. The shift of such a cell is that of two separate faces with the oxide between them, and not of a bonded gate stack. In trials with Tc alone, no chain of bonds joined the silica to the hafnia in 8 of 11 cells. The shift of such a cell is that of two separate faces with the oxide between them, and not of a bonded gate stack.", "check_against_measurements": "This method missed its check: for six elements, differences between mean shifts were 0.32 V off, where 0.25 was allowed and predicting no change gives 0.44. That supports a large change's direction, and not its size. The other quantities are unchecked. No measured shift was compared for P. No measured shift was compared for Tc.", "limits": "There is no silicon channel, gate metal or fixed charge, and the layer was put at the interface by hand. The potentials have no explicit long-range electrostatics. PET-MAD's energies favour large dipoles more than r²SCAN's do, so it probably exaggerates differences between layers. The slab's free faces can set its gap. The melt's height is fixed by an assumed volume for each oxide, which the added thickness mostly repeats.", "note": "This is one small glass. Its step scatters from glass to glass by 0.6 to 1.2 V, depending on the layer, so only the mean of many is a prediction. A state's shares are as the DFT code divides it among the atoms, and another division would give other shares.", "zero_of_the_shifts": "The blank only adds HfO₂ to HfO₂, which should shift nothing, yet its vacuum step lies 0.26 ± 0.05 V from that of the stack with no layer, for an unknown cause. So the zero of these shifts is unsure by about that much, and those from the blank were mostly more negative than the measured ones.", "r2SCAN": {"vacuum_step_hafnia_less_silica_eV": -2.11, "slab_gap_eV": 0.819, "highest_filled_state_shares": {"O": 0.94, "Si": 0.01, "Hf": 0.01, "Tc": 0.0, "P": 0.05}, "lowest_empty_state_shares": {"O": 0.5, "Si": 0.0, "Hf": 0.02, "Tc": 0.48, "P": 0.0}, "threshold_shift_V": 0.183, "largest_force_left_eV_per_angstrom": 0.715, "dopants": {"P": {"effective_coordination_number": 3.86, "oxygen_bond_angstrom": 1.539, "share_of_its_oxygens_on_Si": 0.19, "share_of_its_oxygens_on_Hf": 0.56}, "Tc": {"effective_coordination_number": 4.03, "oxygen_bond_angstrom": 1.745, "share_of_its_oxygens_on_Si": 0.0, "share_of_its_oxygens_on_Hf": 0.56}}, "Si_O_Si_bridges": 46, "oxygens_on_one_Si": 4, "O_O_bonds": 0}, "structure_from_the_learned_potentials": {"cell_angstrom": [10.5, 10.5, 31.0], "elements": "O O O O Si O O Si Si Si O O Si O O O O Si Si O O O O O Si Si O Si O O O O O Si Si Si O Si Si Si Si O O O O O O Si O O O O O O O O O O Si Si Si O O Si O O Si O O O Si O O O O O Hf O O Hf O O O O Hf O O O O O O O Hf O Hf O Hf O O Hf O O Hf Hf Hf Hf O Hf Hf O O Hf O O Hf O O O O O O Hf Hf O Hf O O O O O Hf Hf Hf O O Hf O Hf O O Hf O O O O O O O O Tc O P O O O O Tc O Tc O O O O O O P O O O O O O O P Tc P", "tags": "10110100000110001001000101100101011111111000110110010101111011101001000121111222212212211111221112221112111221121212212121112112121222221221122211111111111111111111111111111111", "positions_angstrom": [[2.327, 6.818, 10.391], [8.428, 9.501, 7.223], [1.213, 2.567, 9.425], [9.232, 5.277, 12.53], [6.46, 1.243, 5.747], [8.342, 7.73, 12.101], [7.334, 5.438, 5.464], [0.918, 10.482, 6.261], [5.293, 10.36, 7.991], [8.407, 6.592, 5.922], [3.147, 2.494, 5.83], [7.206, 6.129, 14.064], [7.076, 7.98, 11.116], [2.041, 4.934, 5.8], [6.105, 4.55, 7.713], [6.341, 0.931, 7.339], [5.355, 10.423, 9.557], [0.314, 2.493, 8.073], [7.405, 8.448, 7.919], [1.517, 10.054, 9.926], [0.814, 1.424, 6.983], [8.409, 8.034, 5.091], [5.873, 8.886, 7.53], [4.766, 5.325, 9.773], [0.693, 5.272, 6.668], [5.172, 10.322, 11.16], [5.979, 5.622, 16.324], [3.574, 0.929, 5.875], [9.287, 2.164, 8.467], [5.194, 2.729, 9.483], [3.861, 0.274, 7.35], [3.67, 9.842, 11.341], [2.281, 0.068, 5.363], [0.335, 9.451, 9.018], [2.688, 6.505, 11.99], [0.176, 5.084, 11.84], [6.143, 3.913, 11.552], [0.971, 6.587, 9.472], [8.965, 1.295, 9.807], [8.608, 6.603, 13.248], [2.136, 10.283, 11.403], [7.872, 6.982, 7.414], [10.147, 10.115, 5.312], [5.003, 0.852, 5.077], [6.238, 9.245, 11.693], [0.069, 7.931, 9.446], [0.218, 3.897, 7.332], [6.111, 2.448, 10.807], [2.01, 1.371, 11.669], [9.927, 5.966, 5.897], [1.153, 6.205, 7.895], [3.935, 5.46, 12.14], [7.592, 0.254, 5.086], [3.154, 7.728, 12.936], [3.555, 4.084, 7.84], [7.493, 1.738, 10.299], [3.292, 9.987, 14.045], [6.233, 6.619, 11.354], [0.88, 2.302, 11.014], [6.264, 4.364, 6.082], [5.306, 5.317, 11.294], [9.472, 10.292, 9.388], [0.09, 5.469, 10.254], [4.898, 4.13, 8.754], [9.908, 1.638, 11.073], [6.743, 2.852, 5.632], [3.355, 4.049, 6.215], [0.778, 3.603, 11.926], [0.94, 9.397, 7.465], [4.732, 4.597, 5.526], [8.635, 9.6, 5.614], [7.447, 8.294, 9.557], [4.631, 9.466, 24.108], [0.904, 0.833, 21.487], [6.199, 1.552, 16.866], [4.902, 4.276, 18.4], [4.474, 7.758, 20.198], [7.4, 0.72, 25.868], [2.102, 9.464, 23.902], [0.86, 2.466, 25.49], [7.399, 7.722, 25.879], [7.545, 7.649, 16.035], [7.399, 4.215, 25.874], [4.956, 4.22, 25.916], [7.597, 2.422, 21.744], [4.956, 7.714, 25.919], [4.635, 2.468, 24.103], [3.108, 9.572, 20.2], [8.278, 7.759, 22.208], [6.091, 0.997, 21.902], [8.572, 4.141, 22.317], [5.089, 0.619, 18.842], [6.105, 2.467, 25.497], [9.878, 9.466, 24.111], [7.996, 1.686, 18.019], [0.981, 4.116, 21.191], [4.466, 4.396, 20.452], [4.958, 0.719, 25.919], [7.351, 5.975, 23.919], [6.103, 9.466, 25.5], [5.478, 9.196, 21.202], [5.621, 6.267, 20.895], [9.63, 7.64, 20.506], [0.854, 5.967, 25.492], [1.974, 2.468, 21.782], [4.52, 0.582, 20.734], [3.257, 0.611, 22.329], [3.516, 7.717, 24.388], [6.099, 5.968, 25.5], [8.559, 6.015, 20.29], [8.826, 7.902, 18.308], [8.764, 7.718, 24.401], [6.267, 8.178, 18.843], [7.349, 9.468, 23.915], [7.356, 5.708, 21.759], [4.634, 5.969, 24.1], [10.212, 4.22, 25.921], [1.953, 10.297, 17.614], [2.153, 7.72, 25.866], [8.193, 9.239, 20.116], [9.88, 5.97, 24.107], [1.911, 6.033, 21.719], [7.275, 9.71, 21.897], [7.682, 1.789, 19.872], [3.52, 4.218, 24.385], [9.642, 7.161, 14.334], [8.608, 0.685, 22.308], [2.106, 2.469, 23.902], [3.321, 4.367, 22.251], [2.153, 4.214, 25.859], [9.605, 7.232, 16.285], [3.521, 0.717, 24.385], [8.767, 4.219, 24.399], [10.213, 0.718, 25.919], [9.882, 2.47, 24.107], [0.858, 9.464, 25.492], [3.598, 2.466, 20.492], [8.77, 0.718, 24.396], [2.153, 0.715, 25.856], [0.631, 6.253, 19.998], [1.759, 9.539, 21.763], [2.103, 5.973, 23.906], [10.21, 7.715, 25.923], [7.355, 2.473, 23.913], [0.59, 7.773, 21.984], [0.83, 0.969, 14.884], [7.654, 10.131, 17.862], [3.418, 7.966, 18.348], [8.518, 5.479, 16.092], [1.894, 8.832, 18.387], [3.231, 5.996, 20.169], [7.206, 6.185, 15.66], [10.402, 5.508, 17.655], [4.43, 10.143, 16.59], [7.311, 3.522, 17.348], [6.215, 3.897, 21.324], [9.959, 0.569, 15.739], [0.923, 7.812, 17.414], [0.314, 4.618, 19.074], [4.015, 2.187, 17.22], [8.598, 1.111, 14.92], [1.381, 9.38, 12.532], [9.806, 9.373, 16.006], [0.712, 9.001, 19.78], [9.898, 1.414, 17.329], [2.358, 8.866, 13.75], [1.291, 5.972, 12.6], [5.424, 1.32, 11.741], [9.56, 3.476, 19.245], [1.566, 8.273, 14.86], [1.696, 3.793, 18.619], [3.236, 7.716, 22.102], [5.171, 3.559, 15.289], [7.615, 8.83, 18.656], [5.554, 3.49, 16.894], [4.804, 0.834, 17.328]]}, "structure_after_r2SCAN": {"cell_angstrom": [10.5, 10.5, 31.0], "elements": "O O O O Si O O Si Si Si O O Si O O O O Si Si O O O O O Si Si O Si O O O O O Si Si Si O Si Si Si Si O O O O O O Si O O O O O O O O O O Si Si Si O O Si O O Si O O O Si O O O O O Hf O O Hf O O O O Hf O O O O O O O Hf O Hf O Hf O O Hf O O Hf Hf Hf Hf O Hf Hf O O Hf O O Hf O O O O O O Hf Hf O Hf O O O O O Hf Hf Hf O O Hf O Hf O O Hf O O O O O O O O Tc O P O O O O Tc O Tc O O O O O O P O O O O O O O P Tc P", "tags": "10110100000110001001000101100101011111111000110110010101111011101001000121111222212212211111221112221112111221121212212121112112121222221221122211111111111111111111111111111111", "positions_angstrom": [[2.406, 6.827, 10.362], [8.428, 9.501, 7.223], [1.189, 2.623, 9.442], [9.458, 5.665, 12.686], [6.46, 1.243, 5.747], [8.484, 8.025, 11.945], [7.334, 5.438, 5.464], [0.918, 10.482, 6.261], [5.293, 10.36, 7.991], [8.407, 6.592, 5.922], [3.147, 2.494, 5.83], [7.782, 6.905, 14.317], [7.124, 8.033, 11.079], [2.041, 4.934, 5.8], [6.105, 4.55, 7.713], [6.341, 0.931, 7.339], [5.386, 10.45, 9.558], [0.314, 2.493, 8.073], [7.405, 8.448, 7.919], [1.455, 10.052, 10.007], [0.814, 1.424, 6.983], [8.409, 8.034, 5.091], [5.873, 8.886, 7.53], [4.853, 5.338, 9.782], [0.693, 5.272, 6.668], [5.189, 10.344, 11.153], [6.98, 6.713, 16.707], [3.574, 0.929, 5.875], [9.287, 2.164, 8.467], [5.163, 2.736, 9.512], [3.861, 0.274, 7.35], [3.671, 9.918, 11.294], [2.281, 0.068, 5.363], [0.337, 9.447, 9.014], [2.844, 6.497, 11.926], [0.27, 5.16, 11.888], [6.259, 3.902, 11.524], [1.023, 6.596, 9.461], [8.957, 1.26, 9.77], [9.0, 7.143, 13.185], [2.159, 10.382, 11.412], [7.872, 6.982, 7.414], [10.147, 10.115, 5.312], [5.003, 0.852, 5.077], [6.18, 9.197, 11.683], [0.112, 7.926, 9.469], [0.218, 3.897, 7.332], [6.143, 2.436, 10.784], [1.998, 1.467, 11.654], [9.927, 5.966, 5.897], [1.153, 6.205, 7.895], [4.129, 5.523, 12.143], [7.592, 0.254, 5.086], [3.253, 7.759, 12.848], [3.555, 4.084, 7.84], [7.489, 1.702, 10.252], [3.749, 9.884, 14.106], [6.474, 6.574, 11.37], [0.813, 2.345, 11.008], [6.264, 4.364, 6.082], [5.48, 5.324, 11.267], [9.464, 10.264, 9.355], [0.176, 5.497, 10.303], [4.898, 4.13, 8.754], [9.898, 1.582, 11.046], [6.743, 2.852, 5.632], [3.355, 4.049, 6.215], [0.583, 3.598, 11.979], [0.94, 9.397, 7.465], [4.732, 4.597, 5.526], [8.635, 9.6, 5.614], [7.449, 8.332, 9.536], [5.54, 10.551, 23.931], [1.86, 1.916, 21.346], [7.249, 2.738, 16.806], [6.05, 5.197, 18.446], [5.463, 8.86, 19.927], [8.309, 1.805, 25.69], [3.011, 10.55, 23.724], [1.769, 3.552, 25.313], [8.309, 8.807, 25.702], [8.334, 8.805, 15.932], [8.309, 5.3, 25.697], [5.866, 5.306, 25.739], [8.592, 3.532, 21.547], [5.865, 8.8, 25.742], [5.544, 3.554, 23.926], [4.059, 10.643, 20.034], [9.225, 8.836, 22.024], [7.094, 2.105, 21.503], [9.549, 5.248, 22.145], [5.897, 1.731, 18.573], [7.014, 3.552, 25.319], [10.787, 10.551, 23.934], [9.137, 2.832, 17.808], [2.013, 5.167, 20.783], [5.44, 5.494, 20.345], [5.867, 1.804, 25.742], [8.26, 7.06, 23.741], [7.012, 10.551, 25.322], [6.397, 10.279, 21.023], [6.59, 7.369, 20.702], [10.571, 8.71, 20.276], [1.764, 7.052, 25.315], [2.928, 3.553, 21.582], [5.44, 1.678, 20.503], [4.224, 1.7, 22.144], [4.426, 8.802, 24.21], [7.008, 7.053, 25.322], [9.505, 7.093, 20.087], [9.817, 9.032, 18.125], [9.673, 8.804, 24.224], [7.242, 9.345, 18.634], [8.259, 10.553, 23.737], [8.321, 6.811, 21.572], [5.543, 7.054, 23.922], [11.121, 5.306, 25.744], [3.057, 11.726, 17.696], [3.062, 8.805, 25.688], [9.138, 10.335, 19.952], [10.789, 7.055, 23.929], [2.867, 7.145, 21.503], [8.197, 10.785, 21.709], [8.963, 3.074, 19.671], [4.429, 5.303, 24.207], [10.145, 7.944, 13.961], [9.518, 1.762, 22.147], [3.016, 3.554, 23.724], [4.214, 5.46, 22.094], [3.062, 5.299, 25.682], [10.658, 8.353, 15.814], [4.431, 1.802, 24.208], [9.677, 5.304, 24.222], [11.122, 1.803, 25.742], [10.792, 3.556, 23.93], [1.767, 10.55, 25.314], [4.547, 3.558, 20.34], [9.679, 1.803, 24.219], [3.062, 1.8, 25.678], [1.612, 7.365, 19.759], [2.699, 10.607, 21.6], [3.013, 7.058, 23.729], [11.12, 8.8, 25.746], [8.264, 3.558, 23.736], [1.524, 8.839, 21.792], [1.86, 1.886, 14.457], [8.688, 11.296, 17.727], [4.268, 9.137, 18.131], [9.466, 6.705, 16.204], [2.836, 10.162, 18.239], [4.227, 7.111, 19.991], [8.095, 7.32, 15.815], [11.736, 6.794, 17.291], [5.45, 11.465, 16.18], [8.456, 4.643, 17.086], [7.166, 4.999, 21.251], [10.86, 1.632, 15.13], [1.734, 9.445, 17.172], [1.538, 5.789, 18.656], [5.108, 3.458, 16.903], [9.686, 2.283, 14.129], [1.597, 9.586, 12.737], [10.538, 10.448, 15.389], [1.649, 10.172, 19.653], [10.813, 2.449, 16.729], [2.699, 8.943, 13.72], [1.53, 5.866, 12.599], [5.465, 1.327, 11.752], [10.827, 4.588, 18.552], [1.953, 8.329, 14.914], [3.0, 5.075, 18.286], [4.159, 8.802, 21.937], [6.365, 4.832, 15.176], [8.618, 9.958, 18.458], [6.694, 4.711, 16.801], [5.801, 2.055, 17.058]]}, "run_times": ["melt and quench of 2 cells with the learned potential PET-MAD, 64 runs (176 atoms): 3,109 to 8,227 s each on 4 vCPUs (AMD EPYC, Intel Xeon).", "r²SCAN relaxation, 126 runs (176 atoms): 161 to 2,006 s each on 16 vCPUs (AMD EPYC, Intel Xeon).", "HSE06 single point, 3 runs (176 atoms): 823 to 1,023 s each on 16 vCPUs (AMD EPYC)."]}